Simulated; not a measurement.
{"formula": "K3Pu3TeS8", "space_group": "R-3m", "property": "electric field gradients and quadrupole couplings", "method": {"name": "r²SCAN+rVV10", "program": "dft", "known_error": "In our tests on 74 crystals, none a known magnet or with a U, 83 quadrupole couplings lay typically 10% from the measured ones, but small ones can be far off, and in four salts with nearly degenerate d orbitals Fe's Mössbauer splittings were mostly 1.6 to 3 times too large."}, "notes": ["The gradients are for atoms at rest. Vzz is the tensor's principal value of largest size. A coupling is the size of eQVzz/h, for the isotope's tabulated quadrupole moment Q (Stone, IAEA, INDC(NDS)-0833, 2021). A site's number counts its element's sites in the structure's order.", "Spin–orbit coupling is left out, which can move the gradients at and beside Pu and Te. In our tests it moved some heavy elements' by next to nothing, and Bi's in Bi₂Se₃ by over half.", "The gradients are those of the magnetic state, whose order, uneven filling of the orbitals or slight distortion can give a site a gradient or an asymmetry that the structure's symmetry forbids. Where it makes a site's atoms differ, the largest is given. An NQR line leaves out the hyperfine field of that order, which would split it.", "The remaining notes are on the crystal's structure and ground state.", "A partly filled 5f shell has several states in r²SCAN, and a calculation can end in one that is up to 0.1 eV per atom above the lowest, with another gap and another ranking of the magnetic orders.", "r²SCAN puts the filled 5f levels of plutonium too high and the empty ones too low, so the real gap may be much wider than r²SCAN's.", "With spin–orbit coupling a gap in r²SCAN+rVV10 is usually too narrow, so it needn't be nearer the real one than the gap without.", "r²SCAN+rVV10 can choose the wrong magnetic order, or give one to a crystal that really has none."], "caution": "Some of these results are doubtful; see the notes after them.", "structure": {"cell": {"a": 8.156, "c": 21.945}, "sites": [["K", "9d", 0.5, 0, 0.5], ["Pu", "9e", 0.5, 0, 0], ["Te", "3a", 0, 0, 0], ["S", "6c", 0, 0, 0.2646], ["S", "18h", 0.1601, 0.8399, 0.0661]], "relaxed_in": "r²SCAN+rVV10", "starting_structure": "a calculated one from the Alexandria database"}, "values": {"sites": {"K": {"Vzz_1e21_V_per_m2": -1.71, "asymmetry": 0.03, "Vzz_axis": "along c", "isotope": "39K", "quadrupole_coupling_size_MHz": 2.49, "highest_NQR_line_MHz": 1.25}, "Pu": {"Vzz_1e21_V_per_m2": null}, "Te": {"Vzz_1e21_V_per_m2": -7.69, "asymmetry": 0.0}, "S1": {"Vzz_1e21_V_per_m2": 0.72, "asymmetry": 0.0, "isotope": "33S", "quadrupole_coupling_size_MHz": 1.2, "highest_NQR_line_MHz": 0.602}, "S2": {"Vzz_1e21_V_per_m2": 10.9, "asymmetry": 0.02, "isotope": "33S", "quadrupole_coupling_size_MHz": 18.3, "highest_NQR_line_MHz": 9.13}}}, "ground_state": {"method": "r²SCAN+rVV10", "program": "dft", "energy_above_hull_meV_per_atom": 43, "magnetic_order": "ferromagnetic", "kind_of_order_is_decided_in_this_method": false}, "notes_on_the_results": {"notes": ["In 10²¹ V/m², Vzz comes out as +12.9 (asymmetry 0.87) at Pu. That isn't given as a value, since the f shell may be partly filled, and this calculation can't be relied on for which of its orbitals are filled.", "Among the atoms of K, Vzz lies along 3 different directions.", "Where the asymmetry is near 1, Vzz's sign and axis say little.", "The remaining notes are on the crystal's structure and ground state.", "The ground state's moments on plutonium are the spins alone, without the orbital moments that spin–orbit coupling brings. The real moments on plutonium, and their order, may be quite different, or they may vanish.", "The magnetic order is undecided, since the lowest states are too close to rank with confidence."]}, "run_times": {"this_property": ["r²SCAN+rVV10 single point with electric field gradients (15 atoms, 98 k-points, spin-polarised): 61 s on 16 vCPUs (Intel Xeon)."]}}